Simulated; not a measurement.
{"formula": "Hf6Ni2N", "space_group": "C2/m", "property": "Bader charges", "method": {"name": "r²SCAN, with Bader's analysis of the density", "program": "our DFT code", "known_error": "In our tests on over 100 crystals, our DFT code's and VASP's mean charges of an element differed by 0.01 e in the median, and by about 0.3 e at most, in perchlorates, where our DFT code's match a calculation with all the electrons."}, "notes": ["Sites are numbered by element in the order of the structure's list, and are given only where an element's atoms differ by 0.05 e or more.", "A Bader charge is not an oxidation state: in a salt it's usually smaller, and in an alloy it also counts how the atoms share the space.", "Our own script averages the atoms' charges, and gives any maximum of the density on a bond between two like atoms of a non-metal or metalloid to those atoms.", "Electrons between the atoms, as in an electride, count as an atom's unless the density has a maximum there.", "The values leave out spin–orbit coupling."], "values": {"mean_charges_e": {"Hf": 1.01, "Ni": -2.04, "N": -1.99}, "charges_of_unlike_sites_e": {"Hf1": 0.98, "Hf2": 0.68, "Hf3": 1.37}, "mean_basin_volumes_Å3": {"Hf": 17.1, "Ni": 20.4, "N": 11.8}}, "structure": {"cell": {"a": 10.872, "b": 3.263, "c": 8.742, "beta": 92.04}, "sites": [["Hf", "4i", 0.0698, 0, 0.2472], ["Hf", "4i", 0.3628, 0, 0.4395], ["Hf", "4i", 0.3686, 0, 0.0577], ["Ni", "4i", 0.2399, 0, 0.7524], ["N", "2a", 0, 0, 0]], "relaxed_in": "r²SCAN", "starting_structure": "a calculated one from the Alexandria database"}, "ground_state": {"method": "r²SCAN", "program": "our DFT code", "energy_above_hull_meV_per_atom": 15, "magnetic_order": "none"}, "run_times": {"this_property": ["Our DFT code, r²SCAN single point with Bader charges (9 atoms, 600 k-points): 22 s on 16 vCPUs (AMD EPYC)."]}}